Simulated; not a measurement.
{"formula": "GaSe", "space_group": "P6_3/mmc", "property": "point defect", "of": {"defect": "As on Se's site"}, "method": {"name": "HSE06 supercell at one k-point, with the atoms held where r²SCAN+rVV10 left them after a search in PBEsol, and corrected for its size", "program": "VASP 6.6.1, with our DFT code for the band gap and the permittivities, and pydefect 0.10.1 for the correction", "known_error": "Only two deep acceptors' levels were checked, which were 0.06 and 0.13 eV deeper than measured."}, "notes": ["Charges from +1 to −1 were calculated, in a supercell of 56 atoms whose images lie 9.9 Å apart. There, at one mean-value k-point, away from Γ, VASP relaxed seven defect structures with PBEsol, and then, with r²SCAN+rVV10, the best at each charge that the defect held. A relaxation stops, often at its first step in the second functional, once it is predicted to gain under 4 meV more in the first or 8 meV in the second, and that gain is counted. One that runs out of steps may have up to 50 meV left. The size correction (after Kumagai and Oba) uses a static permittivity of 6.0 to 10.3 by axis.", "Only the nearest neighbours are listed, so longer bonds may be left out.", "The remaining notes are on the crystal's structure and ground state.", "The gap in r²SCAN+rVV10 is typically 20 to 30% too narrow, by our tests."], "caution": "Some of these results are doubtful; see the notes after them.", "values": {"host_band_gap_eV": 1.88, "stable_charges": [0, -1], "transition_levels": [{"charges": "0/-1", "above_valence_band_eV": null, "below_conduction_band_eV": null}]}, "structure": {"cell": {"a": 3.754, "c": 16.115}, "sites": [["Ga", "4f", "1/3", "2/3", 0.1745], ["Se", "4f", "1/3", "2/3", 0.6027]], "relaxed_in": "r²SCAN+rVV10", "starting_structure": "a measured one from the Crystallography Open Database"}, "ground_state": {"method": "r²SCAN+rVV10", "program": "our DFT code", "energy_above_hull_meV_per_atom": 0, "magnetic_order": "none"}, "notes_on_the_results": {"notes": ["VASP then ran HSE06 on two of the defect's structures and on the perfect cell, with the atoms held. Those are the states that were stable in r²SCAN or might become so, and the hybrid hasn't tested any other charge. The valence-band top is the perfect cell's highest level, moved by r²SCAN's step from its k-point to the true top, and the gap of 1.9 eV is HSE06's by our DFT code.", "A carrier that is widely spread in r²SCAN isn't shown to be localised in the hybrid. In so small a cell its exchange with itself and the size correction then make its level too deep, so that isn't settled. In our tests such acceptors came out 0.15 to 0.35 eV deeper than measured.", "As the Fermi level rises through the gap, the defect's charge goes from 0 to −1. (0/−1) isn't settled, and came out 0.20 eV above the valence-band top and 1.68 eV below the conduction-band bottom. No positive state was found to be stable in the gap.", "Counting from the valence-band top, the study from r²SCAN+rVV10's energies, in the same gap, has (0/−1) shallow, about 0.063 eV from the valence-band top by a hydrogen-like model.", "At a charge of −1, it has 3 Ga at 2.41 Å, where Se had 3 Ga at 2.46 Å. At a charge of 0, with one unpaired electron and 37% of the atoms' spin on one As, it has 3 Ga at 2.41 Å, where Se had 3 Ga at 2.46 Å."]}, "run_times": {"this_property": ["Our DFT code, r²SCAN single point, 2 runs (8 atoms): 7 s (72 k-points) and 7 s (300 k-points) on 4 vCPUs (AMD EPYC).", "Our DFT code, r²SCAN single point with band energies, 3 runs (8 atoms): from 6 s (72 k-points, bands at 8 k-points) to 11 s (72 k-points, bands at 56 k-points) on 4 vCPUs (AMD EPYC), summing to 23 s.", "Our DFT code, HSE06 single point with band energies (8 atoms, 98 k-points, bands at 3 k-points): 51 s on 16 vCPUs (AMD EPYC).", "Our DFT code, r²SCAN DFPT Γ-point phonons, permittivity and Born charges with their ground state (8 atoms, 128 k-points, 432-point k-mesh for the density and further k-points of its own for the field's response): 32 s on 16 vCPUs (AMD EPYC).", "pydefect, finite-size charge corrections, 7 runs: 2 to 4 s each on 4 vCPUs (AMD EPYC), summing to 21 s.", "Its runs, timed or not, include those on the perfect crystal, and the semilocal search for the defect's structures."]}}